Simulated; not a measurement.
{"formula": "Ca2CuO3", "space_group": "Immm", "property": "vacancy", "of": {"defect": "O vacancy", "site": ["O", "2d", 0.5, 0, 0.5], "charge": 0}, "method": {"name": "r²SCAN supercell, relaxed in a fixed cell", "program": "dft", "known_error": "In 25 pure metals the vacancy's energy was 0.3 eV from the measured one on average and up to 1.1 eV off, and O's in twelve oxides 0.8 eV and up to 1.9; no alloy or metallic compound was checked, and of magnetic compounds only two oxides, whose O vacancies were 0.3 and 0.9 eV too high."}, "notes": ["It is in an antiferromagnetic supercell of 72 atoms that repeats every 10.0 Å.", "In the compound the chemical potential of O is at most its element's, and wherever it is lower, the vacancy costs less by as much.", "Only the neutral defect was calculated, though in a crystal with a gap a charged one may cost less.", "An element's sites are numbered in the order in which the structure lists them.", "The remaining notes are on the crystal's structure and ground state.", "r²SCAN can choose the wrong magnetic order, or give one to a crystal that really has none."], "caution": "The crystal's structure or ground state is in some doubt; see the notes after the results.", "values": {"formation_energy_with_its_atom_put_in_its_element_eV": 2.91, "the_same_with_no_atom_moved_eV": 3.59, "element_as": "O₂ molecules", "change_of_net_moment_muB": 0.0}, "structure": {"cell": {"a": 3.248, "b": 3.774, "c": 12.142}, "sites": [["Ca", "4i", 0, 0, 0.3504], ["Cu", "2a", 0, 0, 0], ["O", "2d", 0.5, 0, 0.5], ["O", "4i", 0, 0, 0.1604]], "relaxed_in": "r²SCAN", "starting_structure": "a measured one from the Crystallography Open Database"}, "ground_state": {"method": "r²SCAN", "program": "dft", "energy_above_hull_meV_per_atom": 0, "magnetic_order": "antiferromagnetic"}, "notes_on_the_results": {"notes": ["Of the sites that DFT relaxed, the cheapest is O1.", "Relaxing moves the nearest atoms: 2 Cu by 0.15 Å inwards on average.", "The crystal's gap in r²SCAN is 1.14 eV, and the vacancy leaves no level deep in it, and no free electrons or holes. Its filled levels lie up to about 0.2 eV above the valence band, so any electrons that it frees lie there or lower.", "A learned potential (PET-OMat) gave DFT its first guess, and found no other low minimum by pushing the atoms around this vacancy. A further site was relaxed only with that potential, which puts O2 higher, though it can misrank them.", "The remaining notes are on the crystal's structure and ground state.", "Without a U, the gap in r²SCAN of a compound with moments on an open d shell can be several times too narrow."]}, "run_times": {"this_property": ["The learned potential PET-OMat, relaxations of a supercell with a vacancy (71 atoms, 2 defect positions): 45 s on 16 vCPUs (AMD EPYC).", "r²SCAN relaxation in a fixed cell, 2 runs (9 k-points, spin-polarised, 4 steps): 42 s (71 atoms) and 50 s (72 atoms) on 16 vCPUs (AMD EPYC).", "r²SCAN single point, 3 runs (spin-polarised): from 18 s (12 atoms, 144 k-points) to 77 s (71 atoms, 24 k-points) on 16 vCPUs (AMD EPYC), summing to 2.3 min.", "r²SCAN single point (12 atoms, 54 k-points, spin-polarised): 20 s on 4 vCPUs (AMD EPYC).", "Together these used 74 vCPU-minutes.", "Its runs, timed or not, include those on the perfect crystal, but not any shared ones behind its element's energy."]}}